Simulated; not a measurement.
{"formula": "Pr2MoB2O9", "space_group": "P-1", "property": "point defect", "of": {"defect": "Pr vacancy", "site": ["Pr", "2i", 0.1304, 0.4204, 0.3145]}, "method": {"name": "r²SCAN supercell at one k-point, searched from several starting structures in PBEsol, corrected for its size, and set against HSE06's band edges", "program": "VASP 6.6.1, with our DFT code for the band edges and the permittivity, and pydefect 0.10.1 for the correction"}, "notes": ["Only the nearest neighbours are listed, so longer bonds may be left out.", "The remaining notes are on the crystal's structure and ground state.", "Pr is calculated as trivalent, with its 4f electrons held in the core, so their moment and levels are left out. Its PAW file is pslibrary's, regenerated with an added f projector that was set by agreement with VASP.", "Pr's filled 4f level can really lie above the anions' bands, and narrow the gap greatly.", "The gap in r²SCAN is usually too narrow, unless a real 4f level lies inside it."], "caution": "Some of these results are doubtful; see the notes after them.", "structure": {"cell": {"a": 5.311, "b": 7.036, "c": 10.633, "alpha": 74.89, "beta": 76.24, "gamma": 73.38}, "sites": [["Pr", "2i", 0.1304, 0.4204, 0.3145], ["Pr", "2i", 0.3449, 0.2948, 0.9519], ["Mo", "2i", 0.4666, 0.7905, 0.4193], ["B", "2i", 0.0425, 0.9114, 0.1369], ["B", "2i", 0.2386, 0.7483, 0.8443], ["O", "2i", 0.0248, 0.7182, 0.1448], ["O", "2i", 0.0471, 0.6444, 0.8599], ["O", "2i", 0.1904, 0.9569, 0.8151], ["O", "2i", 0.1925, 0.3165, 0.5567], ["O", "2i", 0.2663, 0.9754, 0.0765], ["O", "2i", 0.2677, 0.7093, 0.5697], ["O", "2i", 0.3595, 0.0552, 0.378], ["O", "2i", 0.4211, 0.6729, 0.2993], ["O", "2i", 0.4897, 0.6366, 0.8656]], "relaxed_in": "r²SCAN", "starting_structure": "a measured one from the Crystallography Open Database"}, "values": {"stable_charges": null, "transition_levels": null, "formation_energy_with_fermi_level_at_valence_band_top_eV": null, "formation_energy_with_fermi_level_in_mid_gap_eV": null}, "ground_state": {"method": "r²SCAN", "program": "our DFT code", "energy_above_hull_meV_per_atom": 0, "magnetic_order_without_4f_moments": "none"}, "notes_on_the_results": {"notes": ["Charges from +3 to −3 were calculated, in a supercell of 84 atoms whose images lie 10.0 Å apart. There, at one mean-value k-point, away from Γ, VASP relaxed 59 defect structures with PBEsol, and then, with r²SCAN, the best at each charge that the defect held. A relaxation stops, often at its first step in the second functional, once it is predicted to gain under 4 meV more in the first or 8 meV in the second, and that gain is counted. One that runs out of steps may have up to 50 meV left. The size correction (after Kumagai and Oba) uses a static permittivity of 9.6 to 11.4 by axis. Of two sites it is on the one that is lowest at a charge of −3, by 0.92 eV in PBEsol. Its other charges were started only there, and on another site its levels may differ.", "The band edges are HSE06's, by our DFT code, 4.7 eV apart. Aligned by the mean electrostatic potential, HSE06's valence-band top lies 0.80 eV below r²SCAN's, and its conduction-band bottom 0.35 eV above r²SCAN's, whose gap is 3.58 eV with the supercell's settings. The 4f electrons of Pr are held in the core, so any band edge, level or trapping that they would bring is left out. Unless it is said below, a deep level stays put while those edges move, so its depth changes by that edge's shift.", "The defect's levels aren't settled, since at a charge of −3 a run didn't finish or didn't settle.", "The study goes on without counting those runs of the defect, so none of the numbers below is settled. As the Fermi level rises through the gap, the defect's charge goes from +2 to +1, then 0, then −1, then −3. (+2/+1) lies 0.14 eV above the valence-band top and 4.60 eV below the conduction-band bottom. (+1/0) lies 0.42 eV above the valence-band top and 4.32 eV below the conduction-band bottom. (0/−1) lies 1.36 eV above the valence-band top and 3.37 eV below the conduction-band bottom. (−1/−3) lies 1.61 eV above the valence-band top and 3.13 eV below the conduction-band bottom. It takes more than one electron at once, but there the charge −2 lies 0.06 eV higher, so near that a negative U isn't shown.", "At a charge of −3, its 8 nearest O (at first 2.41 to 2.62 Å away) move about 0.2 Å outwards. At a charge of −1, one O atom nearby moves 2.3 Å, and then has 1 B at 1.43 Å and 1 O at 1.47 Å. At a charge of 0, with one unpaired electron and 84% of the atoms' spin on two O, one O atom nearby moves 2.2 Å, and then has 1 O at 1.35 Å. At a charge of +1, one O atom nearby moves 2.4 Å, into the empty site, and then has 2 O at 1.39 to 1.62 Å. At a charge of +2, with one unpaired electron and 61% of the atoms' spin on two O, one O atom nearby moves 3.7 Å, into the empty site, and then has 2 O at 1.38 Å.", "Formation energy, not settled: 3.95 eV with the Fermi level in mid-gap (5.92 eV at the valence-band top and −3.15 eV at the conduction-band bottom), under the conditions of growth that favour the defect most, with a chemical potential, counted from the element at 0 K, of −8.21 eV for Pr, in equilibrium with O₂ gas at 1000 K and 1 bar, solid Pr₂B₄O₉ (structure by analogy) and solid Pr₂Mo₃O₁₂ from the Materials Project. Under the conditions that favour it least, it costs 2.09 eV more. Where the energy is below zero, the defect would form until it had moved the Fermi level. The competing phases have Pr only as trivalent, so a real phase with another valence could raise the defect's least cost.", "At a charge of −1 the defect can capture an electron from the conduction-band bottom, which frees 3.07 eV. Its luminescence isn't settled, since with the atoms held the charge of −2 didn't stay on the defect, so these numbers are only for information. The atoms then rearrange, by 11.6 amu^½ Å in mass-weighted distance, and give 3.09 eV to phonons, which is more than that, so it gives off no light. Of that relaxation, 0.20 eV is the correction for the cell's size, mostly for the ions' polarisation beyond it. The motion and its forces are only those within the cell. An atom moves by 1.5 Å or more, so that distance is too long if a like site lies nearer. By the forces that set off that motion, the phonons' mean energy is 34 meV, and so the Huang–Rhys factor is 90. The two states' parabolas cross 0.00 eV up, which is the classical barrier to capture without light. Any error in HSE06's gap passes into these energies. This capture is at the level (−1/−2), 1.67 eV above the valence-band top and 3.07 eV below the conduction-band bottom. That isn't among the levels above, since the state at a charge of −2 misses being stable by 0.06 eV where it comes nearest. In that state, with one unpaired electron and 88% of the atoms' spin on two O, its 8 nearest O (at first 2.41 to 2.62 Å away) move about 0.2 Å outwards.", "At a charge of +3, +1, −1 and −3 at least one starting structure didn't settle, or rearranged the whole cell, and is left out. At a charge of −1 or above, the vacancy's holes can bond the anions around it in many ways. So further starting structures brought those anions together, or moved one towards the empty site. The most promising new structures, if any, were also relaxed in r²SCAN, and count where it finds them clearly lower. A still lower one isn't ruled out. A real Pr ion may take a hole itself, and turn tetravalent, so a state or level that has holes on other atoms may not be real. That near the valence-band top, and at so high a charge, (+2/+1) may not lie in the gap at all, given the error of the correction for the cell's size. (+1/0) lies inside r²SCAN's own valence band, and is in the gap only if it really stays put while that edge moves to HSE06's."], "on_the_method": {"known_error": "This sort of defect wasn't checked systematically, but donors' levels deeper than 0.1 eV were 0.4 eV from measured ones on average, and anion vacancies' 0.6 eV; formation energies were 0.5 eV off for Schottky and Frenkel pairs, nearly all in halides, and a like calculation of neutral oxygen vacancies was 0.8 eV off."}}, "run_times": {"this_property": ["Our DFT code, r²SCAN single point (28 atoms, 24 k-points): 22 s on 4 vCPUs (AMD EPYC).", "Our DFT code, HSE06 single point with band energies (28 atoms, 18 k-points, bands at 5 k-points): 2.9 min on 16 vCPUs (AMD EPYC).", "Our DFT code, r²SCAN single point with band energies (28 atoms, 64 k-points, bands at 4 k-points): 13 s on 16 vCPUs (AMD EPYC).", "Our DFT code, r²SCAN DFPT Γ-point phonons, permittivity and Born charges with their ground state (28 atoms, 24 k-points): 31 min on 16 vCPUs (AMD EPYC).", "pydefect, finite-size charge corrections, 62 runs: 2 to 4 s each on 4 vCPUs, summing to 2.7 min.", "Its runs, timed or not, include those on the perfect crystal, and any on an element, but not those behind its hull of competing phases."]}}